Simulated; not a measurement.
{"formula": "CsAuP", "space_group": "Cmce", "property": "spin–orbit splittings at the band edges", "method": {"name": "r²SCAN with spin–orbit coupling", "program": "dft", "known_error": "In our tests on 11 semiconductors with no atom heavier than tellurium, r²SCAN's split-off energies were typically 5% under the measured ones (in Carrier and Wei, arXiv:cond-mat/0403409), while its gaps are usually too narrow, and its spin splittings have had only one test against measurement (Sakano et al., arXiv:1205.3005)."}, "notes": ["The bands, and so the gap, were made self-consistent with spin–orbit coupling, with no atom moved.", "The crystal has an inversion, which with time reversal keeps every level twofold, so no band's spins are split.", "Coordinates of k are in the reciprocal axes of the conventional cell."], "caution": "The crystal's structure or ground state is in some doubt; see the notes after the results.", "values": {"r²SCAN_gap_without_the_coupling_eV": 1.05, "r²SCAN_gap_with_the_coupling_eV": 1.0, "valence_top_at": "zone-boundary point k = (0.5, 0.5, 0.5)", "conduction_bottom_at": "near k = (0, 0.71, 0.08)", "valence_spin_splitting_meV": 0, "valence_spin_splitting_coefficient_α_eV_Å": 0, "conduction_spin_splitting_meV": 0, "conduction_spin_splitting_coefficient_α_eV_Å": 0}, "structure": {"cell": {"a": 6.782, "b": 12.759, "c": 8.342}, "sites": [["Cs", "8f", 0, 0.15, 0.1212], ["Au", "8e", 0.25, 0.4169, 0.25], ["P", "8f", 0, 0.0823, 0.5493]], "relaxed_in": "r²SCAN+rVV10", "starting_structure": "a calculated one from the Alexandria database"}, "ground_state": {"method": "r²SCAN+rVV10", "program": "dft", "energy_above_hull_meV_per_atom": 0, "magnetic_order": "none"}, "notes_on_the_results": {"notes": ["Without the coupling, neither edge is a threefold level that lies clear of the other bands, so no split-off energy is given.", "The remaining notes are on the crystal's structure and ground state.", "At its size, the gap in r²SCAN+rVV10 is typically 20 to 40% too narrow, by our tests, and can be under half the real one."]}, "run_times": {"this_property": ["r²SCAN single point, 2 runs (12 atoms): 16 s (36 k-points) and 43 s (135 k-points) on 4 vCPUs (Intel Xeon).", "r²SCAN single point with band energies (12 atoms, 36 k-points, bands at 53 k-points): 7 s on 16 vCPUs (AMD EPYC).", "r²SCAN single point with band energies, 3 runs (12 atoms, 36 k-points): from 12 s (bands at 8 k-points) to 43 s (bands at 37 k-points) on 4 vCPUs (Intel Xeon), summing to 78 s.", "r²SCAN+SOC single point with band energies (12 atoms, 36 k-points, with a search for the band edges over many further k-points): 19 s on 16 vCPUs (Intel Xeon).", "Together these used 16 vCPU-minutes."]}}